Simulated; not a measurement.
{"formula": "Sr3Pd4Zn4", "space_group": "I-43m", "property": "Bader charges", "method": {"name": "r²SCAN, with Bader's analysis of the density", "program": "our DFT code", "known_error": "In our tests on over 100 crystals, our DFT code's and VASP's mean charges of an element differed by 0.01 e in the median, and by about 0.3 e at most, in perchlorates, where our DFT code's match a calculation with all the electrons."}, "notes": ["A Bader charge is not an oxidation state: in a salt it's usually smaller, and in an alloy it also counts how the atoms share the space.", "Our own script averages the atoms' charges, and gives any maximum of the density on a bond between two like atoms of a non-metal or metalloid to those atoms.", "Electrons between the atoms, as in an electride, count as an atom's unless the density has a maximum there."], "values": {"mean_charges_e": {"Sr": 1.36, "Pd": -0.88, "Zn": -0.14}, "mean_basin_volumes_Å3": {"Sr": 20.8, "Pd": 24.0, "Zn": 20.9}}, "structure": {"cell": {"a": 7.851}, "sites": [["Sr", "6b", 0, 0.5, 0.5], ["Pd", "8c", 0.1286, 0.1286, 0.1286], ["Zn", "8c", 0.3089, 0.3089, 0.3089]], "relaxed_in": "r²SCAN", "starting_structure": "a calculated one from the Alexandria database"}, "ground_state": {"method": "r²SCAN", "program": "our DFT code", "energy_above_hull_meV_per_atom": 49, "magnetic_order": "none"}, "run_times": {"this_property": ["Our DFT code, r²SCAN single point with Bader charges (11 atoms, 8×8×8 k-mesh): 58 s on 4 vCPUs (Intel Xeon)."]}}